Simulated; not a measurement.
{"formula": "Tl6WCl12", "space_group": "R-3", "property": "electric field gradients and quadrupole couplings", "method": {"name": "r²SCAN+rVV10", "program": "dft", "known_error": "In our tests on 74 crystals, 83 quadrupole couplings of various elements lay typically 10% from the measured ones, and within 25% four times in five, though small ones can be far off."}, "notes": ["The gradients are for atoms at rest. Vzz is the tensor's principal value of largest size. A coupling is the size of eQVzz/h, for the isotope's tabulated quadrupole moment Q (Stone, IAEA, INDC(NDS)-0833, 2021). A site's number counts its element's sites in the structure's order.", "Spin–orbit coupling is left out, which can move the gradients at and beside Tl and W. In our tests it moved some heavy elements' by next to nothing, and Bi's in Bi₂Se₃ by over half.", "We haven't compared a gradient at Tl and W with measurement, so the known error doesn't cover it."], "caution": "Some of these results are doubtful; see the notes after them.", "values": {"sites": {"Tl": {"Vzz_1e21_V_per_m2": 10.2, "asymmetry": 0.53}, "W": {"Vzz_1e21_V_per_m2": 2.02, "asymmetry": 0.0}, "Cl1": {"Vzz_1e21_V_per_m2": -4.32, "asymmetry": 0.84, "Vzz_axis": "at 83° to its shortest bond (to Tl)", "isotope": "35Cl", "quadrupole_coupling_size_MHz": 8.53, "highest_NQR_line_MHz": 4.74}, "Cl2": {"Vzz_1e21_V_per_m2": 9.48, "asymmetry": 0.05, "Vzz_axis": "towards a neighbouring W", "isotope": "35Cl", "quadrupole_coupling_size_MHz": 18.7, "highest_NQR_line_MHz": 9.37}}}, "structure": {"cell": {"a": 12.949, "c": 11.685}, "sites": [["Tl", "18f", 0.0453, 0.2713, 0.6134], ["W", "3a", 0, 0, 0], ["Cl", "18f", 0.0354, 0.198, 0.3704], ["Cl", "18f", 0.0658, 0.1679, 0.8873]], "relaxed_in": "r²SCAN+rVV10", "starting_structure": "a calculated one from the Alexandria database"}, "ground_state": {"method": "r²SCAN+rVV10", "program": "dft", "energy_above_hull_meV_per_atom": 75, "magnetic_order": "none"}, "notes_on_the_results": {"notes": ["By Löwdin's projections, Cl1's p orbital along the axis of Vzz holds 1.86 electrons, and the two across it 1.78 each on average; Cl2's p orbital along the axis of Vzz holds 1.65 electrons, and the two across it 1.80 each on average. These counts move charge from anions to cations, so they compare only between sites with like neighbours, and to about 0.03 electron. In our tests an imbalance of under 0.2 electron followed the gradient poorly.", "Where the asymmetry is near 1, Vzz's sign and axis say little.", "The remaining notes are on the crystal's structure and ground state.", "At its size, the gap in r²SCAN+rVV10 is typically 20 to 40% too narrow, by our tests, and can be under half the real one."]}, "run_times": {"this_property": ["r²SCAN+rVV10 single point with electric field gradients (19 atoms, 100 k-points): 9 s on 16 vCPUs (Intel Xeon).", "r²SCAN+rVV10 single point (19 atoms, 100 k-points): 14 s on 16 vCPUs (Intel Xeon).", "Together these used 6.1 vCPU-minutes."]}}